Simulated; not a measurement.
{"material": "amorphous Nb₀.₇Si₀.₃O₁.₄₃N₀.₆₁ on InP", "family": "amorphous insulators on silicon, germanium and other cubic channels", "design": {"channel": "InP", "host": "Nb", "guest": "Si", "share": 0.3, "nitrogen": 0.3}, "what": "one periodic stack of amorphous Nb₀.₇Si₀.₃O₁.₄₃N₀.₆₁ and InP(001), with two interfaces", "formula": "In48Nb35N33O80P40Si15", "method": "A stack is periodic, with two abrupt interfaces on InP(001), and has no native oxide, interlayer, hydrogen or fixed charge. Both of the channel's faces end in In. The insulator has just enough extra anions to take the electrons of the faces' cut bonds. The insulator was melted and quenched between the faces by the learned potential PET-MAD, with every mass set to 25 u, under restraints that keep the channel whole, its back bonds free of anions, the anions apart and the film unpolarised. Then r²SCAN relaxed it for up to about eight steps at one k-point, with the channel's inner planes held, and lined up the two sides by the potentials at their atoms. The insulator's edges are medians over 6 cells of the glass alone, which PET-MAD quenched and r²SCAN relaxed. They are from PBE0 with 1/ε∞ of exact exchange, in one snapshot of PET-MAD's zero-point and 300 K vibrations. The channel's edges are HSE06's at r²SCAN's lattice, with the valence edge raised as spin–orbit coupling raises r²SCAN's. The code is our DFT code, but for the channel's lattice and spin–orbit shift and the glass's ε∞, which are VASP's.", "check_against_measurements": {"summary": "This method failed its check, against internal photoemission from one group on 12 channels and photoemission from seven groups on silicon. Between channels, a change in the insulator's conduction edge over the channel's valence edge was 0.68 eV off (root mean square), where 0.5 was allowed and predicting no change gives 0.70. A change of insulator was 0.69 eV off for electrons, against 0.64, and 0.87 for holes, against 0.92. Without silica, both were about twice as far off as predicting no change. Against internal photoemission, the conduction edges of insulators other than silica lay 0.5 eV too low on silicon, on average, and 0.5 eV too high on germanium. Barriers for holes were 0.7 eV too high on average, and Al₂O₃'s and HfO₂'s on silicon 0.9 to 2.3 eV too high. Nine of the alloy channels weren't compared, SiGe among them. The channel's gap, which the barrier for electrons subtracts, is unchecked, as are the density, the permittivity and the bonds.", "properties": {}}, "caveats": ["The potential feels no long-range field, and it sets where the ions near the interface end up, and so the interface's dipole. Melting eight pairs again in r²SCAN moved their mean barriers by up to 0.7 eV, and the standard errors leave that out.", "A stack has a gap if r²SCAN gives it over 0.3 eV at its one k-point. The others are averaged in, and the mean is unsound if they are the majority.", "By our own rule, a cell is partly crystallised if its cations' strongest Bragg peak is over half a perfect crystal's. Glassy ones have 0.15 to 0.4 of it, and some lie between.", "The hybrid's gaps of these glasses can miss those of real films by about 2 eV either way. Silica's is 9.9 eV against a measured 8.9 (Afanas'ev and Stesmans, 2000)."], "this_stack": {"electron_barrier_ev": 1.526, "hole_barrier_ev": 1.276, "r2scan_gap_at_one_k_point_ev": 1.781}, "mean_of_all_stacks": {"electron_barrier_ev": 1.338, "hole_barrier_ev": 1.461, "percent_with_a_gap": 100.0}, "partly_crystallised": false, "strongest_bragg_peak_of_the_cations": 0.159, "mean_atom_of_the_channel_faces": {"bonds_to_insulator_anions": 2.312, "bonds_to_insulator_cations": 0.438, "bonds_along_the_face": 0.0, "share_with_under_four_bonds": 0.0}, "largest_force_left_ev_angstrom": 0.045, "quench_ps": 13.8, "structure_from_learned_potential": {"lattice_angstrom": [[11.81, 0.0, 0.0], [0.0, 11.81, 0.0], [0.0, 0.0, 35.297]], "sites_fractional": [["In", 0.01, 0.0048, 0.4162], ["In", 0.2587, 0.2546, 0.419], ["In", 0.0299, 0.5087, 0.4327], ["In", 0.2579, 0.7575, 0.3998], ["In", 0.4866, 0.9784, 0.4085], ["In", 0.7887, 0.2946, 0.4159], ["In", 0.5068, 0.4897, 0.4223], ["In", 0.7733, 0.7616, 0.4196], ["P", 0.1294, 0.3826, 0.3798], ["P", 0.3806, 0.1334, 0.3739], ["P", 0.1225, 0.8882, 0.369], ["P", 0.3909, 0.6156, 0.3749], ["P", 0.6315, 0.3784, 0.377], ["P", 0.8834, 0.1363, 0.3771], ["P", 0.6371, 0.8725, 0.3755], ["P", 0.8913, 0.6228, 0.3815], ["In", 0.0082, 0.2584, 0.3351], ["In", 0.2563, 0.0104, 0.3319], ["In", 0.9965, 0.7474, 0.3343], ["In", 0.2522, 0.4988, 0.335], ["In", 0.5081, 0.2563, 0.3335], ["In", 0.758, 0.0088, 0.3351], ["In", 0.5062, 0.7505, 0.3337], ["In", 0.7576, 0.5105, 0.3364], ["P", 0.125, 0.125, 0.2928], ["P", 0.375, 0.375, 0.2928], ["P", 0.125, 0.625, 0.2928], ["P", 0.375, 0.875, 0.2928], ["P", 0.625, 0.125, 0.2928], ["P", 0.875, 0.375, 0.2928], ["P", 0.625, 0.625, 0.2928], ["P", 0.875, 0.875, 0.2928], ["In", 0.0, 0.0, 0.2509], ["In", 0.25, 0.25, 0.2509], ["In", 0.0, 0.5, 0.2509], ["In", 0.25, 0.75, 0.2509], ["In", 0.5, 0.0, 0.2509], ["In", 0.75, 0.25, 0.2509], ["In", 0.5, 0.5, 0.2509], ["In", 0.75, 0.75, 0.2509], ["P", 0.125, 0.375, 0.2091], ["P", 0.375, 0.125, 0.2091], ["P", 0.125, 0.875, 0.2091], ["P", 0.375, 0.625, 0.2091], ["P", 0.625, 0.375, 0.2091], ["P", 0.875, 0.125, 0.2091], ["P", 0.625, 0.875, 0.2091], ["P", 0.875, 0.625, 0.2091], ["In", 0.0, 0.25, 0.1673], ["In", 0.25, 0.0, 0.1673], ["In", 0.0, 0.75, 0.1673], ["In", 0.25, 0.5, 0.1673], ["In", 0.5, 0.25, 0.1673], ["In", 0.75, 0.0, 0.1673], ["In", 0.5, 0.75, 0.1673], ["In", 0.75, 0.5, 0.1673], ["P", 0.125, 0.125, 0.1255], ["P", 0.375, 0.375, 0.1255], ["P", 0.125, 0.625, 0.1255], ["P", 0.375, 0.875, 0.1255], ["P", 0.625, 0.125, 0.1255], ["P", 0.875, 0.375, 0.1255], ["P", 0.625, 0.625, 0.1255], ["P", 0.875, 0.875, 0.1255], ["In", 0.9975, 0.0048, 0.0839], ["In", 0.2438, 0.2556, 0.0832], ["In", 0.986, 0.5109, 0.0835], ["In", 0.2471, 0.7553, 0.085], ["In", 0.4962, 0.0042, 0.084], ["In", 0.7499, 0.2473, 0.0836], ["In", 0.4977, 0.5009, 0.0845], ["In", 0.7549, 0.743, 0.0836], ["P", 0.108, 0.3818, 0.0433], ["P", 0.3729, 0.1302, 0.0419], ["P", 0.1192, 0.8765, 0.0441], ["P", 0.3666, 0.6241, 0.0444], ["P", 0.6299, 0.3797, 0.0426], ["P", 0.8686, 0.1223, 0.0385], ["P", 0.6236, 0.8711, 0.0452], ["P", 0.8603, 0.6185, 0.0357], ["In", 0.9724, 0.2747, 0.9991], ["In", 0.2403, 0.0032, 0.0029], ["In", 0.9921, 0.7564, 0.9996], ["In", 0.1956, 0.55, 0.0061], ["In", 0.486, 0.2795, 0.0032], ["In", 0.7636, 0.968, 0.0017], ["In", 0.5154, 0.727, 0.0075], ["In", 0.7241, 0.4835, 0.9866], ["Nb", 0.1337, 0.6974, 0.4856], ["O", 0.3629, 0.41, 0.9912], ["Si", 0.7205, 0.6936, 0.6618], ["Si", 0.5238, 0.235, 0.6706], ["O", 0.2019, 0.2105, 0.9725], ["Nb", 0.3651, 0.1054, 0.9162], ["O", 0.9782, 0.1443, 0.4962], ["O", 0.4283, 0.2582, 0.6372], ["O", 0.7471, 0.2517, 0.4729], ["O", 0.6686, 0.8071, 0.6419], ["N", 0.1553, 0.5679, 0.8668], ["Nb", 0.3034, 0.4404, 0.7815], ["O", 0.1536, 0.8657, 0.4748], ["O", 0.1287, 0.6801, 0.9785], ["Nb", 0.9075, 0.8673, 0.666], ["N", 0.5062, 0.5544, 0.898], ["Nb", 0.5109, 0.366, 0.519], ["Nb", 0.2792, 0.6765, 0.7112], ["O", 0.5387, 0.662, 0.5256], ["N", 0.9695, 0.116, 0.6096], ["N", 0.4125, 0.6274, 0.8228], ["O", 0.1944, 0.7044, 0.6087], ["N", 0.184, 0.3582, 0.821], ["O", 0.5706, 0.4599, 0.4795], ["Nb", 0.9156, 0.5427, 0.5253], ["N", 0.293, 0.0316, 0.5173], ["O", 0.0899, 0.751, 0.5396], ["Nb", 0.089, 0.8109, 0.5878], ["N", 0.7196, 0.7812, 0.4812], ["O", 0.4328, 0.2325, 0.9463], ["Nb", 0.2637, 0.9776, 0.4675], ["O", 0.9428, 0.5964, 0.5749], ["Si", 0.5394, 0.0775, 0.4905], ["Nb", 0.5664, 0.6894, 0.9219], ["N", 0.2064, 0.8185, 0.7109], ["O", 0.109, 0.0133, 0.964], ["O", 0.0645, 0.961, 0.5697], ["N", 0.7457, 0.7365, 0.9092], ["N", 0.8252, 0.2033, 0.5475], ["O", 0.2169, 0.5012, 0.6371], ["O", 0.1617, 0.1211, 0.657], ["O", 0.5272, 0.9904, 0.5259], ["Si", 0.7929, 0.203, 0.8387], ["O", 0.3343, 0.536, 0.7423], ["Nb", 0.8165, 0.4575, 0.84], ["O", 0.1966, 0.7588, 0.8153], ["Nb", 0.7806, 0.9304, 0.4844], ["O", 0.358, 0.0146, 0.9566], ["Si", 0.1076, 0.5076, 0.6655], ["O", 0.4381, 0.0519, 0.4599], ["O", 0.7289, 0.0785, 0.603], ["N", 0.8091, 0.9905, 0.6617], ["Si", 0.7846, 0.8637, 0.9304], ["N", 0.7649, 0.5473, 0.5122], ["Nb", 0.7961, 0.7111, 0.858], ["Nb", 0.3463, 0.1497, 0.7489], ["Si", 0.9523, 0.34, 0.7016], ["O", 0.7637, 0.2987, 0.623], ["Nb", 0.6392, 0.974, 0.6405], ["N", 0.8792, 0.9182, 0.444], ["O", 0.3742, 0.2905, 0.5602], ["O", 0.2163, 0.0721, 0.7315], ["N", 0.9923, 0.2063, 0.9432], ["O", 0.6146, 0.1395, 0.6578], ["N", 0.6189, 0.3732, 0.556], ["O", 0.9566, 0.39, 0.5265], ["O", 0.8619, 0.9656, 0.5297], ["N", 0.9296, 0.3651, 0.4467], ["Nb", 0.3556, 0.7602, 0.8033], ["Nb", 0.0885, 0.6338, 0.8262], ["Nb", 0.5047, 0.3756, 0.9086], ["O", 0.0468, 0.3439, 0.8885], ["Si", 0.9143, 0.6326, 0.6181], ["Si", 0.4595, 0.013, 0.7046], ["O", 0.6261, 0.9925, 0.858], ["O", 0.3795, 0.5917, 0.5924], ["O", 0.9123, 0.2182, 0.6837], ["O", 0.3494, 0.8782, 0.432], ["O", 0.5958, 0.3853, 0.9513], ["Nb", 0.1968, 0.9609, 0.6887], ["N", 0.4524, 0.4082, 0.8088], ["O", 0.1484, 0.5852, 0.7013], ["O", 0.0056, 0.5729, 0.6453], ["O", 0.3554, 0.9754, 0.6768], ["Nb", 0.6924, 0.2409, 0.5786], ["N", 0.8789, 0.306, 0.8216], ["N", 0.9518, 0.7791, 0.6185], ["Nb", 0.7169, 0.4584, 0.665], ["N", 0.946, 0.5192, 0.8147], ["O", 0.6313, 0.6283, 0.9713], ["O", 0.6804, 0.9269, 0.9518], ["O", 0.8258, 0.9437, 0.8947], ["O", 0.877, 0.8563, 0.9661], ["O", 0.347, 0.6644, 0.6632], ["Nb", 0.1462, 0.0761, 0.609], ["Si", 0.5115, 0.9162, 0.8608], ["O", 0.3757, 0.745, 0.752], ["O", 0.5395, 0.7984, 0.8821], ["N", 0.3691, 0.8154, 0.5588], ["N", 0.7819, 0.5973, 0.6315], ["O", 0.3576, 0.395, 0.4447], ["N", 0.6981, 0.5946, 0.8349], ["Nb", 0.2672, 0.3524, 0.9545], ["O", 0.5229, 0.2107, 0.5011], ["Nb", 0.8476, 0.1418, 0.6407], ["N", 0.3752, 0.4823, 0.5182], ["Nb", 0.5381, 0.5369, 0.8419], ["Nb", 0.9016, 0.3207, 0.913], ["O", 0.4589, 0.2217, 0.8773], ["O", 0.1564, 0.5419, 0.7868], ["O", 0.245, 0.2954, 0.4944], ["Nb", 0.3905, 0.6427, 0.5409], ["N", 0.5967, 0.3859, 0.8642], ["Nb", 0.6536, 0.6288, 0.4881], ["O", 0.4484, 0.8812, 0.822], ["O", 0.1346, 0.6787, 0.4319], ["O", 0.6328, 0.6201, 0.4342], ["Si", 0.4178, 0.2074, 0.595], ["Nb", 0.9463, 0.0959, 0.5493], ["O", 0.5726, 0.9524, 0.6904], ["Nb", 0.1823, 0.41, 0.8716], ["N", 0.8336, 0.4231, 0.6939], ["O", 0.852, 0.3741, 0.9643], ["O", 0.146, 0.4446, 0.9563], ["N", 0.3165, 0.1007, 0.5889], ["O", 0.2859, 0.6865, 0.5029], ["O", 0.8227, 0.7513, 0.6894], ["O", 0.0238, 0.9353, 0.6909], ["N", 0.4524, 0.1657, 0.7071], ["O", 0.9527, 0.7125, 0.8518], ["O", 0.5429, 0.1689, 0.5813], ["O", 0.6482, 0.5988, 0.6856], ["Nb", 0.8907, 0.2807, 0.4914], ["O", 0.4229, 0.9981, 0.7486], ["O", 0.6583, 0.0374, 0.471], ["Si", 0.1157, 0.1342, 0.944], ["O", 0.0617, 0.3844, 0.677], ["O", 0.4214, 0.995, 0.8833], ["O", 0.2072, 0.1317, 0.9069], ["O", 0.7976, 0.2257, 0.8856], ["O", 0.1763, 0.5075, 0.4762], ["O", 0.5184, 0.9538, 0.6072], ["O", 0.766, 0.8468, 0.8311], ["O", 0.6659, 0.216, 0.8198], ["N", 0.1122, 0.173, 0.5578], ["O", 0.1792, 0.0881, 0.4409], ["Nb", 0.0193, 0.3762, 0.7962], ["Nb", 0.4128, 0.9584, 0.5632], ["Si", 0.2859, 0.6145, 0.6246], ["N", 0.8539, 0.4686, 0.8901], ["O", 0.8239, 0.0696, 0.8332], ["Si", 0.7612, 0.9661, 0.8543], ["O", 0.4159, 0.1702, 0.7994], ["O", 0.1677, 0.9212, 0.6295], ["O", 0.2952, 0.3079, 0.753], ["N", 0.9894, 0.6194, 0.4852], ["Nb", 0.2528, 0.1827, 0.5363], ["N", 0.997, 0.34, 0.7476], ["Nb", 0.5132, 0.2635, 0.8284], ["N", 0.322, 0.3868, 0.9038], ["O", 0.4583, 0.7519, 0.9524], ["O", 0.5901, 0.3541, 0.6771], ["Si", 0.285, 0.4287, 0.4845]]}, "structure_after_r2scan": {"lattice_angstrom": [[11.81, 0.0, 0.0], [0.0, 11.81, 0.0], [0.0, 0.0, 35.297]], "sites_fractional": [["In", 0.0066, 0.0007, 0.4186], ["In", 0.2573, 0.2496, 0.4197], ["In", 0.0262, 0.5026, 0.4336], ["In", 0.2546, 0.7525, 0.4005], ["In", 0.4837, 0.9738, 0.409], ["In", 0.7848, 0.2855, 0.4147], ["In", 0.5049, 0.4857, 0.4243], ["In", 0.7655, 0.7533, 0.4206], ["P", 0.1285, 0.3782, 0.3802], ["P", 0.3797, 0.1308, 0.3743], ["P", 0.1194, 0.8858, 0.3701], ["P", 0.3897, 0.6121, 0.3757], ["P", 0.6282, 0.3768, 0.3774], ["P", 0.8831, 0.1303, 0.3767], ["P", 0.6341, 0.8682, 0.3758], ["P", 0.8894, 0.6195, 0.3825], ["In", 0.0068, 0.2563, 0.3356], ["In", 0.2532, 0.0077, 0.3326], ["In", 0.9943, 0.7453, 0.3351], ["In", 0.2505, 0.4964, 0.3356], ["In", 0.5062, 0.2545, 0.3338], ["In", 0.7549, 0.0049, 0.3355], ["In", 0.5032, 0.7477, 0.3341], ["In", 0.7559, 0.5088, 0.3372], ["P", 0.125, 0.125, 0.2928], ["P", 0.375, 0.375, 0.2928], ["P", 0.125, 0.625, 0.2928], ["P", 0.375, 0.875, 0.2928], ["P", 0.625, 0.125, 0.2928], ["P", 0.875, 0.375, 0.2928], ["P", 0.625, 0.625, 0.2928], ["P", 0.875, 0.875, 0.2928], ["In", 0.0, 0.0, 0.2509], ["In", 0.25, 0.25, 0.2509], ["In", 0.0, 0.5, 0.2509], ["In", 0.25, 0.75, 0.2509], ["In", 0.5, 0.0, 0.2509], ["In", 0.75, 0.25, 0.2509], ["In", 0.5, 0.5, 0.2509], ["In", 0.75, 0.75, 0.2509], ["P", 0.125, 0.375, 0.2091], ["P", 0.375, 0.125, 0.2091], ["P", 0.125, 0.875, 0.2091], ["P", 0.375, 0.625, 0.2091], ["P", 0.625, 0.375, 0.2091], ["P", 0.875, 0.125, 0.2091], ["P", 0.625, 0.875, 0.2091], ["P", 0.875, 0.625, 0.2091], ["In", 0.0, 0.25, 0.1673], ["In", 0.25, 0.0, 0.1673], ["In", 0.0, 0.75, 0.1673], ["In", 0.25, 0.5, 0.1673], ["In", 0.5, 0.25, 0.1673], ["In", 0.75, 0.0, 0.1673], ["In", 0.5, 0.75, 0.1673], ["In", 0.75, 0.5, 0.1673], ["P", 0.125, 0.125, 0.1255], ["P", 0.375, 0.375, 0.1255], ["P", 0.125, 0.625, 0.1255], ["P", 0.375, 0.875, 0.1255], ["P", 0.625, 0.125, 0.1255], ["P", 0.875, 0.375, 0.1255], ["P", 0.625, 0.625, 0.1255], ["P", 0.875, 0.875, 0.1255], ["In", 0.9986, 0.0031, 0.0836], ["In", 0.2451, 0.2554, 0.0828], ["In", 0.9884, 0.5084, 0.0829], ["In", 0.2495, 0.7521, 0.0847], ["In", 0.4974, 0.0024, 0.0846], ["In", 0.7523, 0.2459, 0.0837], ["In", 0.4983, 0.4993, 0.0835], ["In", 0.7556, 0.7419, 0.0833], ["P", 0.1102, 0.3804, 0.0419], ["P", 0.3758, 0.1279, 0.0423], ["P", 0.1213, 0.8742, 0.0439], ["P", 0.3655, 0.6209, 0.0424], ["P", 0.6349, 0.3785, 0.0422], ["P", 0.8683, 0.1196, 0.0377], ["P", 0.6218, 0.8684, 0.0448], ["P", 0.8616, 0.6172, 0.0354], ["In", 0.9767, 0.2686, 0.9981], ["In", 0.2457, 1.0, 0.0033], ["In", 0.9922, 0.7572, 0.9997], ["In", 0.1932, 0.5488, 0.0035], ["In", 0.4974, 0.2684, 0.0034], ["In", 0.7584, 0.9667, 0.001], ["In", 0.5177, 0.7226, 0.006], ["In", 0.7308, 0.4797, 0.9858], ["Nb", 0.1271, 0.6946, 0.4852], ["O", 0.3828, 0.4052, 0.9912], ["Si", 0.7207, 0.682, 0.6623], ["Si", 0.523, 0.224, 0.67], ["O", 0.2117, 0.2106, 0.9725], ["Nb", 0.3752, 0.0986, 0.917], ["O", 0.9738, 0.1406, 0.4964], ["O", 0.4306, 0.2521, 0.636], ["O", 0.7451, 0.241, 0.4716], ["O", 0.6762, 0.7973, 0.6413], ["N", 0.1713, 0.5549, 0.8635], ["Nb", 0.305, 0.4211, 0.783], ["O", 0.1463, 0.8611, 0.4731], ["O", 0.1222, 0.6767, 0.9761], ["Nb", 0.9031, 0.8552, 0.6668], ["N", 0.5166, 0.546, 0.8971], ["Nb", 0.5042, 0.3581, 0.5204], ["Nb", 0.2834, 0.6644, 0.712], ["O", 0.5319, 0.6592, 0.5259], ["N", 0.9667, 0.118, 0.6099], ["N", 0.4281, 0.6289, 0.8217], ["O", 0.1886, 0.6943, 0.6106], ["N", 0.1921, 0.3429, 0.8222], ["O", 0.5666, 0.455, 0.4813], ["Nb", 0.9126, 0.5411, 0.5267], ["N", 0.286, 0.0264, 0.5168], ["O", 0.0879, 0.7464, 0.5405], ["Nb", 0.0873, 0.8039, 0.5891], ["N", 0.7171, 0.7748, 0.4822], ["O", 0.4455, 0.2252, 0.9467], ["Nb", 0.2593, 0.9727, 0.4671], ["O", 0.9488, 0.5847, 0.5768], ["Si", 0.5318, 0.0714, 0.4896], ["Nb", 0.5722, 0.6834, 0.9212], ["N", 0.2095, 0.8061, 0.711], ["O", 0.1153, 0.0145, 0.965], ["O", 0.0516, 0.9557, 0.5721], ["N", 0.7518, 0.7299, 0.909], ["N", 0.8207, 0.2013, 0.5478], ["O", 0.2115, 0.488, 0.6361], ["O", 0.1564, 0.1112, 0.6572], ["O", 0.5191, 0.9819, 0.5241], ["Si", 0.8004, 0.193, 0.8394], ["O", 0.3267, 0.5333, 0.7479], ["Nb", 0.8158, 0.4453, 0.8398], ["O", 0.2037, 0.7371, 0.809], ["Nb", 0.7738, 0.9264, 0.484], ["O", 0.3655, 0.0088, 0.9574], ["Si", 0.1067, 0.4962, 0.6664], ["O", 0.428, 0.0497, 0.4594], ["O", 0.7295, 0.0715, 0.6022], ["N", 0.8093, 0.9826, 0.6607], ["Si", 0.7852, 0.8578, 0.9307], ["N", 0.7599, 0.5438, 0.5154], ["Nb", 0.8081, 0.6964, 0.8589], ["Nb", 0.35, 0.1367, 0.7486], ["Si", 0.9506, 0.3309, 0.703], ["O", 0.7612, 0.2927, 0.6239], ["Nb", 0.6415, 0.9638, 0.6392], ["N", 0.871, 0.9148, 0.4436], ["O", 0.3713, 0.2841, 0.5601], ["O", 0.2189, 0.0582, 0.7316], ["N", 0.0016, 0.2056, 0.9423], ["O", 0.6135, 0.1302, 0.6557], ["N", 0.6106, 0.3636, 0.5577], ["O", 0.9522, 0.3894, 0.5245], ["O", 0.8557, 0.9648, 0.5287], ["N", 0.9254, 0.3575, 0.4455], ["Nb", 0.3637, 0.754, 0.7997], ["Nb", 0.0922, 0.6222, 0.8254], ["Nb", 0.5196, 0.3699, 0.9074], ["O", 0.0524, 0.3423, 0.8878], ["Si", 0.9152, 0.6218, 0.6196], ["Si", 0.4561, 0.0002, 0.7023], ["O", 0.632, 0.9798, 0.8551], ["O", 0.3715, 0.5828, 0.5915], ["O", 0.9109, 0.2078, 0.6856], ["O", 0.3475, 0.8722, 0.4322], ["O", 0.6133, 0.3781, 0.9489], ["Nb", 0.1943, 0.9485, 0.6893], ["N", 0.4529, 0.3999, 0.8102], ["O", 0.1543, 0.5706, 0.7017], ["O", 0.0042, 0.5656, 0.6482], ["O", 0.3517, 0.9623, 0.6749], ["Nb", 0.6898, 0.2314, 0.5794], ["N", 0.8855, 0.2968, 0.8225], ["N", 0.9497, 0.7692, 0.6195], ["Nb", 0.7151, 0.4465, 0.6657], ["N", 0.942, 0.5132, 0.8145], ["O", 0.6352, 0.6235, 0.9709], ["O", 0.6769, 0.9169, 0.9512], ["O", 0.8261, 0.9402, 0.8959], ["O", 0.8754, 0.8551, 0.9669], ["O", 0.3462, 0.6474, 0.6633], ["Nb", 0.1415, 0.0685, 0.6091], ["Si", 0.5152, 0.9077, 0.8598], ["O", 0.3917, 0.7365, 0.7488], ["O", 0.5439, 0.7897, 0.8808], ["N", 0.3598, 0.8107, 0.5589], ["N", 0.7825, 0.5857, 0.6323], ["O", 0.3519, 0.3943, 0.4444], ["N", 0.7022, 0.587, 0.8346], ["Nb", 0.2858, 0.3486, 0.9551], ["O", 0.5187, 0.2048, 0.5003], ["Nb", 0.8463, 0.1374, 0.642], ["N", 0.3701, 0.4788, 0.518], ["Nb", 0.5442, 0.5312, 0.8412], ["Nb", 0.907, 0.3185, 0.9125], ["O", 0.4704, 0.2109, 0.8768], ["O", 0.1407, 0.514, 0.7865], ["O", 0.2445, 0.2889, 0.4939], ["Nb", 0.3829, 0.639, 0.5407], ["N", 0.6102, 0.3771, 0.8621], ["Nb", 0.6491, 0.6238, 0.49], ["O", 0.4472, 0.878, 0.8213], ["O", 0.1314, 0.6715, 0.4317], ["O", 0.6292, 0.616, 0.4356], ["Si", 0.4162, 0.1989, 0.5944], ["Nb", 0.9427, 0.0914, 0.5495], ["O", 0.5696, 0.9412, 0.6876], ["Nb", 0.1936, 0.3987, 0.8727], ["N", 0.8321, 0.4129, 0.6946], ["O", 0.8611, 0.3724, 0.964], ["O", 0.1671, 0.445, 0.9534], ["N", 0.3129, 0.0939, 0.5887], ["O", 0.2798, 0.6815, 0.5021], ["O", 0.821, 0.7388, 0.6909], ["O", 0.0233, 0.9193, 0.6909], ["N", 0.4502, 0.1513, 0.705], ["O", 0.9665, 0.7006, 0.8539], ["O", 0.538, 0.1549, 0.5796], ["O", 0.6448, 0.5889, 0.6852], ["Nb", 0.8862, 0.2765, 0.4906], ["O", 0.4239, 0.9848, 0.7467], ["O", 0.6471, 0.0289, 0.4681], ["Si", 0.1255, 0.1342, 0.9441], ["O", 0.059, 0.3735, 0.6777], ["O", 0.4296, 0.9875, 0.8839], ["O", 0.2176, 0.1268, 0.9073], ["O", 0.8039, 0.2178, 0.8861], ["O", 0.1682, 0.4993, 0.4769], ["O", 0.5229, 0.9401, 0.6049], ["O", 0.7814, 0.8339, 0.8326], ["O", 0.674, 0.2047, 0.8196], ["N", 0.1085, 0.1648, 0.557], ["O", 0.1755, 0.0842, 0.4406], ["Nb", 0.0248, 0.3728, 0.7965], ["Nb", 0.4102, 0.953, 0.5636], ["Si", 0.281, 0.6026, 0.625], ["N", 0.8555, 0.464, 0.8897], ["O", 0.8317, 0.0597, 0.8336], ["Si", 0.768, 0.9552, 0.8542], ["O", 0.4278, 0.1617, 0.7975], ["O", 0.1678, 0.9135, 0.6288], ["O", 0.3022, 0.2955, 0.7511], ["N", 0.9809, 0.6192, 0.4852], ["Nb", 0.2496, 0.1759, 0.5362], ["N", 0.9976, 0.3306, 0.7487], ["Nb", 0.5218, 0.2527, 0.8285], ["N", 0.3374, 0.3764, 0.9035], ["O", 0.4615, 0.7445, 0.9508], ["O", 0.5893, 0.3415, 0.6788], ["Si", 0.2799, 0.4245, 0.4846]]}, "definitions": "The barrier for holes is the channel's valence edge less the insulator's, and that for electrons is the insulator's conduction edge less the channel's. By our own rule, the glass's valence edge passes over one filled level for every 20 anions, which in oxides usually puts it 0.2 to 0.7 eV under the highest, and with nitrogen can put it further. Its conduction edge passes over up to as many empty levels that are spread over fewer than ten atoms.", "run_times": ["r²SCAN and HSE06 on the channel's crystal in our DFT code (8 atoms): 28 s on 16 vCPUs (AMD EPYC).", "melt, quench and vibrations of the glass with PET-MAD, 6 runs (104 atoms): 1,892 to 3,090 s each on 4 vCPUs (AMD EPYC).", "r²SCAN relaxation of the glass in our DFT code, 6 runs (104 atoms): 329 to 1,751 s each on 16 vCPUs (AMD EPYC, Intel Xeon).", "levels of the glass in our DFT code, once with HSE06 and twice with dielectric-dependent PBE0, 6 runs (104 atoms): 271 to 624 s each on 16 vCPUs (Intel Xeon).", "melt and quench of the insulator on the channel with PET-MAD, 10 runs (251 atoms): 1,198 to 1,576 s each on 16 vCPUs (AMD EPYC).", "r²SCAN relaxation of the stack in our DFT code, 10 runs (251 atoms): 214 to 502 s each on 16 vCPUs (AMD EPYC, Intel Xeon)."]}